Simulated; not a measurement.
{"formula": "Tl3UNp3S8", "space_group": "R-3m", "property": "plasma frequency and Fermi velocity", "method": {"name": "r²SCAN+rVV10", "program": "The DFT code and BoltzTraP2 26.3.1", "known_error": "In our tests on 28 metals, its plasma frequencies missed the measured ones by 13% in the median and were mostly too high, most of all in the magnets Fe and FeSn, at 1.7 and 2.6 times the measured."}, "notes": ["BoltzTraP2 interpolated the bands from 189 irreducible k-points. The sums over the Fermi surface are at 300 K, without spin–orbit coupling. The plasma frequency is Drude's, unscreened. All electrons are taken to have one mean free path λ, which isn't calculated. Correlations that make electrons heavier are left out.", "In reality an actinide's 5f bands are much changed by spin–orbit coupling and by correlation, which are left out, so these figures are only a rough guide wherever those bands reach the Fermi level.", "These are the figures of the magnetic order that is given, and can change much with that order.", "The remaining notes are on the crystal's structure and ground state.", "A partly filled 5f shell has several states in r²SCAN, and a calculation can end in one that is up to 0.1 eV per atom above the lowest, with another gap and another ranking of the magnetic orders.", "The ground state's moments on uranium and neptunium are the spins alone, without the orbital moments that spin–orbit coupling brings. The real moments on uranium and neptunium, and their order, may be quite different, or they may vanish.", "r²SCAN puts the filled 5f levels of uranium and neptunium too high and the empty ones too low, which can close a gap, and then makes its magnetic order unreliable.", "r²SCAN+rVV10 can give a metal moments that are too large, or that the real one lacks, and can choose the wrong order."], "caution": "Some of these results are doubtful; see the notes after them.", "structure": {"cell": {"a": 8.168, "c": 22.215}, "sites": [["Tl", "9d", 0.5, 0, 0.5], ["U", "3a", 0, 0, 0], ["Np", "9e", 0.5, 0, 0], ["S", "6c", 0, 0, 0.2659], ["S", "18h", 0.1631, 0.8369, 0.066]], "relaxed_in": "r²SCAN+rVV10", "starting_structure": "a calculated one from the Alexandria database"}, "values": {"plasma_frequency_eV": 1.1, "rms_fermi_velocity_1e5_m_per_s": 2.45, "resistivity_times_mean_free_path_1e-16_ohm_m2": 103, "lowest_plasma_frequency_eV": 0.06, "highest_plasma_frequency_eV": 1.35, "resistivity_times_mean_free_path_along_best_axis_1e-16_ohm_m2": 69.1, "resistivity_times_mean_free_path_along_worst_axis_1e-16_ohm_m2": null, "spin_polarisation_of_current_percent": 100}, "ground_state": {"method": "r²SCAN+rVV10", "program": "dft", "energy_above_hull_meV_per_atom": 51, "magnetic_order": "ferromagnetic", "kind_of_order_is_decided_in_this_method": false}, "notes_on_the_results": {"notes": ["The plasma frequency is 1.35 eV in the ab plane and 0.06 along c, with a root mean square of 1.10.", "The resistivity times λ is 69.1 × 10⁻¹⁶ Ω m² in the ab plane and 22000 along c, with a harmonic mean of 103. A product of over 999 isn't given as a value, since it is only rough, and the k-mesh's noise can make it far too low.", "The mean plasma frequency is 1.10 eV for the majority spin and 0.00 eV for the minority spin, which add in squares. In these sums the two spins have 0.22 and 0.00 states per eV and atom. With one relaxation time, the current's spin polarisation is 100%, in favour of the majority spin.", "A plasma frequency under 0.2 eV may be mostly the k-mesh's noise.", "The remaining notes are on the crystal's structure and ground state.", "The magnetic order is undecided, since the runs disagree on how the lowest states rank.", "Spin–orbit coupling takes the ground state's density of states at the Fermi level from 0.22 to 0.27 per eV per atom."]}, "run_times": {"this_property": ["r²SCAN+rVV10 single point with band energies, 11 runs (15 atoms, 6×6×6 k-mesh, spin-polarised): from 8.1 min (bands at 189 k-points) to 19 min (bands at 55 k-points) on 16 vCPUs (Intel Xeon), summing to 2.1 h.", "BoltzTraP2, band interpolation and Boltzmann transport, 3 runs (15 atoms, 5 bands): from 2 s (55 irreducible k-points) to 4 s (189 irreducible k-points) on 4 vCPUs, summing to 9 s.", "Together these used 34 vCPU-hours."]}}